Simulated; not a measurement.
{"formula": "BaCa3S4", "space_group": "P4/mmm", "property": "relaxed structure and formation energy", "method": {"name": "r²SCAN+rVV10", "program": "dft"}, "notes": ["A learned potential took the relaxation's first steps, and DFT finished it. No distortion of lower symmetry was looked for, except any that an order of spins or orbitals brings, so the crystal may be unstable against one.", "The hull is built from a list of measured and predicted phases of these elements, in the same method. Most of those were relaxed by a learned potential and then loosely by DFT, which in a few left the potential's cell as it was.", "A label such as Ca1 counts that element's sites, in the structure's order.", "The formation energy is relative to bcc Ba, fcc Ca and orthorhombic S₈.", "Our list of phases has no other structure of this formula, so none was compared.", "The gap in r²SCAN+rVV10 is typically 20 to 30% too narrow, by our tests."], "structure": {"cell": {"a": 4.19, "c": 11.715}, "sites": [["Ba", "1a", 0, 0, 0], ["Ca", "1b", 0, 0, 0.5], ["Ca", "2h", 0.5, 0.5, 0.2598], ["S", "1c", 0.5, 0.5, 0], ["S", "1d", 0.5, 0.5, 0.5], ["S", "2g", 0, 0, 0.2634]], "relaxed_in": "r²SCAN+rVV10", "before_relaxation": {"source": "a calculated one from the Open Quantum Materials Database", "space_group": "P4/mmm", "cell": {"a": 4.216, "c": 11.783}, "sites": [["Ba", "1a", 0, 0, 0], ["Ca", "1b", 0, 0, 0.5], ["Ca", "2h", 0.5, 0.5, 0.2609], ["S", "1c", 0.5, 0.5, 0], ["S", "1d", 0.5, 0.5, 0.5], ["S", "2g", 0, 0, 0.2642]]}}, "values": {"formation_energy_eV_per_atom": -2.385, "energy_above_hull_meV_per_atom": 92, "cohesive_energy_eV_per_atom": 5.03, "band_gap_eV": 2.49, "gap_is_direct": false, "least_direct_gap_eV": 2.51, "density_g_per_cm3": 3.12, "volume_Å3_per_atom": 25.7, "magnetic_order": "none", "dimensions_of_bonding": 3, "is_polar": false, "nearest_neighbours_Å": {"Ca–S": 2.77, "Ba–S": 2.96}, "neighbours": {"Ba": "6 S (4 at 2.96 and 2 at 3.09 Å) [BaS₆ octahedron]", "Ca1": "6 S (2 at 2.77 and 4 at 2.96 Å) [CaS₆ octahedron]", "Ca2": "6 S (1 at 2.81, 4 at 2.96 and 1 at 3.04 Å) [CaS₆ octahedron]", "S1": "4 Ba at 2.96 Å and 2 Ca at 3.04 Å", "S2": "6 Ca (2 at 2.81 and 4 at 2.96 Å)", "S3": "5 Ca (1 at 2.77 and 4 at 2.96 Å) and 1 Ba at 3.09 Å"}, "lowest_mixture_of_other_formulas": [{"formula": "CaS", "space_group": "Fm-3m", "share_of_atoms": 0.75, "formation_energy_eV_per_atom": -2.485, "structure_is_from": "the Materials Project"}, {"formula": "BaS", "space_group": "Fm-3m", "share_of_atoms": 0.25, "formation_energy_eV_per_atom": -2.448, "structure_is_from": "the Materials Project"}], "energy_above_that_mixture_meV_per_atom": 92}, "notes_on_the_results": {"notes": ["Through its 6 S, Ba shares edges with 4 Ba and 8 Ca, and corners with 4 Ba (Ba–S–Ba 180°) and 2 Ca. Through its 6 S, Ca1 shares edges with 12 Ca, and corners with 2 Ba and 4 Ca (Ca–S–Ca 180°). Through its 6 S, Ca2 shares edges with 4 Ba and 8 Ca, and corners with 6 Ca (Ca–S–Ca 178 to 180°).", "No moments survive from a start with parallel spins.", "The band gap is indirect, from M to Γ. The least direct gap lies at Γ."], "on_the_method": {"known_error": "On compounds with a large volume per atom in our tests, it missed measured formation enthalpies by 0.06 eV per atom and volumes by 1.7% on average. Its competing phases and elements may have used any of our builds. Put on one zero, their energies agreed within 0.13 meV per atom in nine of ten, but about one magnetic run in fifty ended in another state."}}, "run_times": {"relaxation_and_ground_state": ["The learned potential PET-MAD, first guess at the structure, which DFT may not use (8 atoms): 9 s on 4 vCPUs (AMD EPYC).", "r²SCAN+rVV10 single point, 2 runs (8 atoms): 9 s (50 k-points, spin-polarised) and 10 s (196 k-points) on 4 vCPUs (AMD EPYC).", "r²SCAN+rVV10 relaxation (8 atoms, 50 k-points, 5 steps): 9 s on 4 vCPUs (AMD EPYC).", "r²SCAN+rVV10 single point with band energies, 4 runs (8 atoms, 50 k-points): from 7 s (bands at 14 k-points) to 12 s (bands at 41 k-points) on 4 vCPUs (AMD EPYC), summing to 35 s.", "Together these used 4.8 vCPU-minutes."]}}